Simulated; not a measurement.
{"title": "A matched pair for the selective deposition of HfO₂: HfI₄, with no inhibitor, on oxidised W and on SiO₂", "precursor": "HfI₄ [hafnium tetraiodide]", "series": ["Selective deposition: HfI₄ [hafnium tetraiodide], with no inhibitor, on two surfaces. The first is each member in turn, and the second is amorphous SiO₂ with 4.1 OH per nm²", "Selective deposition: each precursor, with no inhibitor, on two surfaces. The first is amorphous WO₃ with 4.1 OH per nm² (a model of tungsten's native oxide), and the second is amorphous SiO₂ with 4.1 OH per nm²"], "method": "Plane-wave PAW DFT, on periodic slabs. Learned potentials quenched any glass and proposed the poses and paths, and r²SCAN+rVV10 refined the lowest, so it gives the structures, bond lengths and charges. The other functionals' energies are single points on those structures, with hybrids only where the slab has a gap. A lower pose or path may exist, and only a few sorts of first reaction were searched.", "known_errors": "Such calculations failed our test of whether they predict a measured selectivity. A kinetic rule, which we fixed beforehand, turned their energies into a call of growth on one surface, on the other, or with no selectivity. It was right for 22 of 50 published cases (44%), where always saying “no selectivity” is right for 25. Of the 25 selective cases it got 6 and had 3 backwards, and it called 9 of the other 25 selective. Where all the functionals agreed it was right for 19 of 38. On 24 further cases it got 11, as does that same guess. This tests the slabs, the energies and that rule together, and says nothing of any one energy's accuracy. The simpler comparisons of rates that are given here weren't tested themselves, and neither they nor the methods' agreement should be read as a forecast of whether or where a film grows. Each surface is one small, ideal patch, which is taken to stay as it is. A rate is that of the most reactive site that was found, however scarce, so a face with few such sites can seem as reactive as one with many. Steps, grain boundaries, dirt, later reactions, the precursor's decomposition in the gas and the growth of nuclei are left out, so a ratio of first steps' rates isn't a film's selectivity. This method's transition states missed our check against measurements: r²SCAN+rVV10 put 18 of 19, mostly of small molecules on silicon and metals, lower against the gas than experiments do, and was off by 0.38 eV on average (76% of their mean size, or 3.7 decades in a rate at 250 °C), and rev-vdW-DF2 by 0.30 eV (59%). A second check judged r²SCAN+rVV10's mean errors by pass marks that we fixed beforehand. Its measurements are mostly of small molecules, and its desorptions mostly of weakly bound ones, near 200 K. The 55 free-energy barriers to desorption from metals were 22% off, mostly too high, which passes, but is no better than guessing one value for all (rev-vdW-DF2 was 30% off, mostly too low, and misses). Without Au and Ag r²SCAN+rVV10's error is 32%, which would miss. The 31 on bare oxides and graphite were 18% off, which passes (rev-vdW-DF2 was 29% off, and misses). The 20 prefactors of desorption were 1.5 decades off, mostly too high, which only just passes, but is no better than guessing one value for all. The 16 free-energy barriers to a first reaction on metals were 26% off, mostly too low, which misses (rev-vdW-DF2 was 26% off, mostly too low, and misses). The 14 free-energy barriers to a layer's decomposition on metals were 51% off, mostly too high, which misses, and is no better than guessing one value for all (rev-vdW-DF2 was 50% off, and misses). The worst was four times too high, in a perfect layer that left its fragments no free site, and 3 more layers gave no value. The 10 chances that a precursor reacts at a collision were 4.2 decades off, too high in 8, which misses, and is no better than guessing one value for all (rev-vdW-DF2 was 4.0 decades off, too high in 8, and misses). About half of those references are our estimates from the dose that saturates a face, whereas the calculation is for its best site. The 12 chances that H₂ or CH₄ reacts at a collision with a metal were 1.6 decades off, too high in 12, which passes (rev-vdW-DF2 was 1.0 decades off, too high in 10, and passes). The 43 full layers' densities were 27% off, which misses. On metals the outcome was right for 42 of 43 molecules that react on heating, and 18 of 27 that leave whole, which misses. Another 5 of its slowest cases hadn't ended. No rate was checked for a precursor of Mo, Ru or Hf, on a native oxide, or for any precursor on a layer. The SiO₂ slab isn't in its lowest form. The values here count from the slab as it was prepared, unless they say otherwise.", "definitions": "Energies are electronic ones, in eV, with no zero-point term. A binding energy, a top and a reaction energy count from the surface and the molecule apart, and are negative where they lie lower. A reaction's top is its highest saddle, or what stands in for one, and its products may lie higher still. Its barrier is that top above the whole molecule's bound state, as it's given. No barrier was searched between that state and the gas or a path's start, so the desorption barrier is taken as the binding's size. A reaction's values are those of the site where its path was followed, and its product may lie lower at another. A table of the fastest reaction's rates takes each method's own fastest at each temperature. A star marks what is bound to the surface, and ·H a molecule or ligand that has taken up a hydrogen.", "rates": {"about": "Rates are by transition-state theory, from each named method's energies on r²SCAN+rVV10's structures, with a value for each temperature. The spread is the range of the methods' logarithms. rev-vdW-DF2 and optB88-vdW are close kin, so their agreement shows little. Gases are ideal, with their translation, rigid rotation, symmetry number and spin. Calculated vibrations are r²SCAN+rVV10's harmonic ones, of the whole molecule and of the surface's light atoms that it engages. A small imaginary one counts as real, and any under 50 cm⁻¹ is raised to that. Estimated vibrations come from a rule of ours, which turns a gas's rigid motions into soft vibrations and is fitted to calculated ones, so their prefactors are only typical ones. On 919 calculated states, most of them outside that fit, it misses the free energy's thermal part by 12% on average (about 13-fold in a rate at 280 °C), and by far more with bulky ligands, so it's shifted to match a like calculated state where there is one. Every site is taken to cover 0.2 nm², to match the calculated one, to ignore its neighbours and to trap each molecule that strikes it while it's empty. Desorption follows from that by detailed balance. “At once” marks a constant over kT/h, about 10¹³ s⁻¹, where this theory fails and no spread is given. A reaction's rate is how fast an unreacted site is converted for good, if that were its only reaction. A product can fall back until its by-product leaves, or until a further step uses it up, which is assumed to take a second. Only the time that a site spends unreacted is counted, so a rate can exceed that step's. The rate includes the wait for a molecule, so it can't exceed the collisions, and methods that all reach that limit may still differ on the barrier. Tunnelling, other conformers and a weakly bound molecule's free gliding are left out, so the spread isn't the whole error. These are single steps on an ideal face, and not rates of growth.", "celsius": [150, 250, 350], "pressures_Pa": {"precursor": 10}}, "surfaces": {"oxidised W": {"is": "amorphous WO₃ with 4.1 OH per nm² (a model of tungsten's native oxide)", "note": "This is one patch of 1.5 nm² of one glass, whose sites differ from each other and from other patches'. All of its W is W(VI), where a real native oxide has lower oxides and the metal beneath it, which can take or give electrons.", "slab's_band_edges_from_the_vacuum_eV": {"r²SCAN+rVV10": {"highest_filled": -8.19, "lowest_empty": -5.36}, "HSE06-D3(BJ)": {"highest_filled": -8.97, "lowest_empty": -5.14}}}, "SiO₂": {"is": "amorphous SiO₂ with 4.1 OH per nm²", "note": "This is one patch of 1.5 nm² of one glass, whose sites differ from each other and from other patches'. It has strained small rings, and hollows about 5 Å deep.", "its_form_here": "These are the values of another form of the surface, 0.02 eV below the prepared one in r²SCAN+rVV10, to which it relaxed once a molecule was taken off.", "slab's_band_edges_from_the_vacuum_eV": {"r²SCAN+rVV10": {"highest_filled": -7.92, "lowest_empty": -1.74}, "HSE06-D3(BJ)": {"highest_filled": -8.86, "lowest_empty": -1.55}}}}, "precursor_on_the_clean_surfaces": {"oxidised W": {"cell": "1.46 nm², 105 atoms before the gas, 1×1 k-points and 540 eV", "doubts": ["Some of these results are doubtful; see the notes after them."], "whole_molecule": {"held_by": "1 bond between its Hf and the face's O and 2 hydrogen bonds between its I and the face's H", "shortest_distances_Å": {"its Hf to the face's O": 2.08, "its I to the face's H": 2.48}, "its_most_stretched_bond": "Hf–I, by 6%", "bader_charge_of_the_bound_molecule_e": 0.1, "binding_energy_eV": {"r²SCAN+rVV10": -1.28, "rev-vdW-DF2": -1.07, "optB88-vdW": -1.35, "HSE06-D3(BJ)": -1.66, "spread": "0.59 eV (46%)"}, "vibrations": "calculated", "desorption": {"log10_prefactor_per_second_at_250_C": 17.8, "log10_rate_constant_per_second": {"r²SCAN+rVV10": [3.8, 6.5, 8.3], "rev-vdW-DF2": [6.3, 8.5, 10.0], "optB88-vdW": [3.0, 5.8, 7.7], "HSE06-D3(BJ)": [-0.7, 2.9, 5.2], "spread": [7.0, 5.6, 4.8]}}}, "fastest_reaction_by_r²SCAN+rVV10_at_250_C": {"equation": "O–H* + HfI₄ → O–HfI₃* + HI", "sort": "exchange of its I with the face's O–H", "lengths_at_its_top_Å": {"O–H, parting": 1.52, "H–I, forming": 1.7, "Hf–O, forming": 2.15}, "barrier_eV": {"r²SCAN+rVV10": 0.64, "rev-vdW-DF2": 0.59, "optB88-vdW": 0.61, "HSE06-D3(BJ)": 0.72, "spread": "0.13 eV (20%)"}, "top_eV": {"r²SCAN+rVV10": -0.63, "rev-vdW-DF2": -0.48, "optB88-vdW": -0.74, "HSE06-D3(BJ)": -0.93, "spread": "0.45 eV (71%)"}, "reaction_energy_with_the_by_product_in_the_gas_eV": {"r²SCAN+rVV10": -0.83, "rev-vdW-DF2": -0.69, "optB88-vdW": -0.9, "HSE06-D3(BJ)": -1.1, "spread": "0.41 eV (49%)"}, "desorption_barrier_of_the_by_product_eV": {"r²SCAN+rVV10": 0.39, "rev-vdW-DF2": 0.33, "optB88-vdW": 0.45, "HSE06-D3(BJ)": 0.51, "spread": "0.18 eV (46%)"}, "vibrations": "calculated", "log10_prefactor_per_second_at_250_C": 12.3}, "log10_rate_of_the_fastest_reaction_per_site_per_second": {"r²SCAN+rVV10": [4.0, 3.9, 3.5], "rev-vdW-DF2": [3.9, 3.2, 2.5], "optB88-vdW": [4.0, 3.9, 3.8], "HSE06-D3(BJ)": [4.0, 3.9, 3.9], "spread": [0.1, 0.7, 1.4]}, "other_reactions": [{"equation": "HfI₄ → HfI₃* + I* (one of its paths)", "doubts": ["Some of these results are doubtful; see the notes after them."], "r²SCAN+rVV10": {"top_eV": -1.03, "reaction_energy_eV": -1.25}, "notes_on_the_results": {"doubts": ["Its top is a constrained structure, and no saddle.", "At 250 °C its product mostly falls back."]}}, {"equation": "HfI₄ → HfI₃* + I* (one of its paths)", "doubts": ["Some of these results are doubtful; see the notes after them."], "r²SCAN+rVV10": {"top_eV": -0.93, "reaction_energy_eV": -0.89}, "notes_on_the_results": {"doubts": ["Its top is a constrained structure, and no saddle.", "At 250 °C its product mostly falls back."]}}], "notes_on_the_results": {"doubts": ["D3's coefficients for W switch near these structures, by a step of about 0.13 eV for each such atom, so HSE06-D3(BJ)'s values are less sure."]}}, "SiO₂": {"cell": "1.45 nm², 101 atoms before the gas, 1×1 k-points and 540 eV", "whole_molecule": {"held_by": "2 bonds between its Hf and the face's O and 1 hydrogen bond between its I and the face's H", "shortest_distances_Å": {"its Hf to the face's O": 2.27, "its I to the face's H": 2.64}, "its_most_stretched_bond": "Hf–I, by 6%", "bader_charge_of_the_bound_molecule_e": -0.02, "binding_energy_eV": {"r²SCAN+rVV10": -1.35, "rev-vdW-DF2": -1.09, "optB88-vdW": -1.35, "HSE06-D3(BJ)": -1.64, "ωB97M-V": -1.52, "spread": "0.55 eV (41%)"}, "vibrations": "calculated", "desorption": {"log10_prefactor_per_second_at_250_C": 18.6, "log10_rate_constant_per_second": {"r²SCAN+rVV10": [3.4, 6.3, 8.3], "rev-vdW-DF2": [6.5, 8.8, 10.4], "optB88-vdW": [3.4, 6.3, 8.3], "HSE06-D3(BJ)": [0.0, 3.5, 5.9], "ωB97M-V": [1.4, 4.7, 6.9], "spread": [6.5, 5.3, 4.5]}}}, "fastest_reaction_by_r²SCAN+rVV10_at_250_C": {"equation": "O–H* + HfI₄ → O–HfI₃* + HI", "sort": "exchange of its I with the face's O–H", "lengths_at_its_top_Å": {"O–H, parting": 1.35, "H–I, forming": 1.8, "Hf–O, forming": 2.02}, "barrier_eV": {"r²SCAN+rVV10": 0.54, "rev-vdW-DF2": 0.51, "optB88-vdW": 0.49, "HSE06-D3(BJ)": 0.7, "ωB97M-V": 0.7, "spread": "0.21 eV (39%)"}, "top_eV": {"r²SCAN+rVV10": -0.81, "rev-vdW-DF2": -0.58, "optB88-vdW": -0.86, "HSE06-D3(BJ)": -0.94, "ωB97M-V": -0.83, "spread": "0.36 eV (44%)"}, "reaction_energy_with_the_by_product_in_the_gas_eV": {"r²SCAN+rVV10": -0.58, "rev-vdW-DF2": -0.41, "optB88-vdW": -0.64, "HSE06-D3(BJ)": -0.67, "ωB97M-V": -0.8, "spread": "0.39 eV (67%)"}, "the_same_with_the_product_settled_to_a_lower_form_which_the_rates_do_not_use_eV": {"r²SCAN+rVV10": -0.7, "rev-vdW-DF2": -0.58, "optB88-vdW": -0.75, "HSE06-D3(BJ)": -0.79, "ωB97M-V": -0.87, "spread": "0.29 eV (41%)"}, "desorption_barrier_of_the_by_product_eV": {"r²SCAN+rVV10": 0.32, "rev-vdW-DF2": 0.29, "optB88-vdW": 0.37, "HSE06-D3(BJ)": 0.41, "ωB97M-V": 0.3, "spread": "0.12 eV (38%)"}, "vibrations": "calculated", "log10_prefactor_per_second_at_250_C": 13.8}, "log10_rate_of_the_fastest_reaction_per_site_per_second": {"r²SCAN+rVV10": [4.0, 3.9, 3.9], "rev-vdW-DF2": [4.0, 3.9, 3.7], "optB88-vdW": [4.0, 3.9, 3.9], "HSE06-D3(BJ)": [4.0, 3.9, 3.9], "ωB97M-V": [4.0, 3.9, 3.9], "spread": [0.0, 0.0, 0.2]}}}, "comparison": {"about": "These are calculated steps on ideal slabs, and no forecast of whether or where a film grows, even where the methods agree. A rule that we built on such steps called 22 of 50 published cases of selective deposition rightly (44%), where always saying “no selectivity” gets 25. What follows comes from the same states as the rates above. The precursor's uptake is how often an empty site gains it for at least a second. Where the bound molecule stays that long, every collision is assumed to count, less any that a calculated saddle before that state turns back. Otherwise it's the collisions times the chance of its likeliest reaction that leaves its central atom there. It has a range where a product can fall back or carry that atom off, or where the whole molecule, if it ignored its neighbours, would fill most sites but leaves within a second, as the further step that uses that state up takes a second or no time. Where r²SCAN+rVV10 has a by-product leave within that second, its calculated exit is the further step, and gives no range.", "log10_of_the_precursor's_uptake_on_oxidised W_over_that_on_SiO₂": {"r²SCAN+rVV10": [0.0, -0.1, -0.4], "rev-vdW-DF2": [-0.1, -0.7, "-1.2 to 0.1"], "optB88-vdW": [0.0, 0.0, -0.1], "HSE06-D3(BJ)": [0.0, 0.0, 0.0], "spread": [0.1, 0.7, 1.2]}, "at_250_C": "By r²SCAN+rVV10, on oxidised W the precursor is taken up by reacting (O–H* + HfI₄ → O–HfI₃* + HI), at about 10^4 s⁻¹. On SiO₂ the precursor is taken up by reacting (O–H* + HfI₄ → O–HfI₃* + HI), at about 10^4 s⁻¹. Its calculated uptake is within tenfold on the two by all 4 methods. It's over 1 s⁻¹ on both by all 4 methods."}, "run_times": {"about": "Measured hours of all the calculations that this pair draws on, most of which other records share. A card is a GPU.", "programs": ["dft", "dft", "PET-MAD-S 1.6.0", "simple-dftd3 1.7"], "r²SCAN+rVV10": {"core_hours": 243.02}, "rev-vdW-DF2": {"core_hours": 5.06}, "optB88-vdW": {"core_hours": 6.41}, "HSE06-D3(BJ)": {"core_hours": 36.71, "card_hours": 0.04}, "ωB97M-V": {"core_hours": 38.7, "card_hours": 0.07}, "searches, and other runs": {"core_hours": 92.99, "card_hours": 0.08}}}